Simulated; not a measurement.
{"formula": "HfSnS3", "space_group": "Pnma", "property": "point defect", "of": {"defect": "interstitial Hf"}, "method": {"name": "HSE06 supercell at one k-point, with the atoms held where r²SCAN+rVV10 left them after a search in PBEsol, and corrected for its size", "program": "VASP 6.6.1, with our DFT code for the band gap and the permittivities, and pydefect 0.10.1 for the correction"}, "notes": ["Charges from +4 to −2 were calculated, in a supercell of 60 atoms whose images lie 9.9 Å apart. There, at one mean-value k-point, away from Γ, VASP relaxed 18 defect structures with PBEsol, and then, with r²SCAN+rVV10, the best at each charge that the defect held. A relaxation stops, often at its first step in the second functional, once it is predicted to gain under 4 meV more in the first or 8 meV in the second, and that gain is counted. One that runs out of steps may have up to 50 meV left. The size correction (after Kumagai and Oba) uses a static permittivity of 15 to 28 by axis.", "Where Hf has a partly filled d or f shell, its levels are less sure, since its structures and spins come from semilocal functionals, and a hybrid too can misplace such a shell.", "Each charge's spin was chosen at a k-point that splits degenerate levels, and in PBEsol unless another came close there, so a higher one may be the true one. Only its likeliest places were calculated, so a lower one may have been missed. Only the nearest neighbours are listed, so longer bonds may be left out.", "The remaining notes are on the crystal's structure and ground state.", "The gap in r²SCAN+rVV10 is typically 20 to 30% too narrow, by our tests."], "caution": "Some of these results are doubtful; see the notes after them.", "values": {"host_band_gap_eV": 1.67, "stable_charges": [4, 3, 2, 1, 0], "further_charges_may_be_stable": true, "transition_levels": [{"charges": "+4/+3", "above_valence_band_eV": 0.87, "below_conduction_band_eV": 0.8}, {"charges": "+3/+2", "above_valence_band_eV": 1.13, "below_conduction_band_eV": 0.54}, {"charges": "+2/+1", "above_valence_band_eV": 1.5, "below_conduction_band_eV": 0.17}, {"charges": "+1/0", "above_valence_band_eV": null, "below_conduction_band_eV": null}]}, "structure": {"cell": {"a": 9.232, "b": 3.694, "c": 13.888}, "sites": [["Hf", "4c", 0.1604, 0.25, 0.0498], ["Sn", "4c", 0.0439, 0.25, 0.6712], ["S", "4c", 0.0142, 0.25, 0.8933], ["S", "4c", 0.1723, 0.25, 0.4942], ["S", "4c", 0.2691, 0.25, 0.2158]], "relaxed_in": "r²SCAN+rVV10", "starting_structure": "a measured one from the Crystallography Open Database"}, "ground_state": {"method": "r²SCAN+rVV10", "program": "our DFT code", "energy_above_hull_meV_per_atom": 0, "magnetic_order": "none"}, "notes_on_the_results": {"notes": ["VASP then ran HSE06 on five of the defect's structures and on the perfect cell, with the atoms held. Those are the states that were stable in r²SCAN or might become so, with any other spin that lay lowest in PBEsol but that neither of the two could hold, and the hybrid hasn't tested any other charge. The valence-band top is the perfect cell's highest level, moved by r²SCAN's step from its k-point to the true top, and the gap of 1.7 eV is HSE06's by our DFT code. These values leave out spin–orbit coupling, which hardly changes the ground state's gap.", "As the Fermi level rises through the gap, the defect's charge goes from +4 to +3, then +2, then +1, then 0. (+4/+3) lies 0.87 eV above the valence-band top and 0.80 eV below the conduction-band bottom. (+3/+2) lies 1.13 eV above the valence-band top and 0.54 eV below the conduction-band bottom. (+2/+1) lies 1.50 eV above the valence-band top and 0.17 eV below the conduction-band bottom. (+1/0) isn't settled: at a charge of 0, a further electron may well be held like the one before it, but this method can't show by how much. It isn't known whether the defect can turn negative.", "Counting from the valence-band top, the study from r²SCAN+rVV10's energies, in the same gap, has (+4/+3) at 0.82 eV; (+3/+2) at 1.08 eV; (+2/+1) at 1.37 eV; (+1/0) not settled.", "At a charge of +4, it has 5 S at 2.43 to 2.56 Å. At a charge of +3, with one unpaired electron and 76% of the atoms' spin on two Hf, it has 5 S at 2.47 to 2.58 Å and 1 Sn at 2.99 Å. At a charge of +2, it has 5 S at 2.49 to 2.61 Å, 1 Sn at 2.95 Å and 1 Hf at 2.96 Å. At a charge of +1, with one unpaired electron and 43% of the atoms' spin on one Hf, it has 5 S at 2.51 to 2.61 Å, 1 Sn at 2.87 Å and 1 Hf at 2.98 Å.", "These further numbers aren't settled. By HSE06's own states, at +4, +3, +2, +1 and 0, (+1/0) lies 0.01 eV inside the conduction band. The energy of so spread an electron depends on the cell. At its one k-point, the perfect crystal's lowest empty level lies 0.40 eV above the conduction-band bottom, and the electron gains up to 0.09 eV by exchange with itself.", "In r²SCAN another spin lay about as low at a charge of +2. The hybrid may not have been run with that spin, so such a charge may be more stable than it seems here."], "on_the_method": {"known_error": "This sort of defect wasn't checked systematically, but donors' levels deeper than 0.1 eV were 0.3 eV from measured ones on average, and anion vacancies' 0.5 eV."}}, "run_times": {"this_property": ["Our DFT code, r²SCAN single point, 2 runs (20 atoms): 7 s (20 k-points) and 30 s (84 k-points) on 4 vCPUs (AMD EPYC).", "Our DFT code, r²SCAN single point with band energies, 2 runs (20 atoms, 20 k-points): 11 s (bands at 20 k-points) and 14 s (bands at 92 k-points) on 16 vCPUs (AMD EPYC).", "Our DFT code, HSE06 single point with band energies (20 atoms, 32 k-points, bands at 4 k-points): 3.8 min on 32 vCPUs (AMD EPYC).", "Our DFT code, r²SCAN single point with band energies (20 atoms, 48 k-points, bands at 4 k-points): 32 s on 4 vCPUs (AMD EPYC).", "Our DFT code, r²SCAN DFPT Γ-point phonons, permittivity and Born charges with their ground state (20 atoms, 60 k-points, further k-points of its own for the field's response): 3.5 min on 16 vCPUs (AMD EPYC).", "pydefect, finite-size charge corrections, 26 runs: 2 to 4 s each on 4 vCPUs, summing to 58 s.", "Its runs, timed or not, include those on the perfect crystal, and the semilocal search for the defect's structures."]}}